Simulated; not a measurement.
{"formula": "CsGeB3O7", "space_group": "Pna2_1", "property": "relaxed structure and ground state", "method": {"name": "MS2", "program": "VASP 6.6.1", "in_general": "The crystal is relaxed with density functional theory in VASP, a plane-wave PAW code, using MS2, a meta-GGA functional, with spin. DFT starts from a learned potential's guess (PET-MAD or PET-OMat) where that lies near the starting structure, and from the starting structure too where the guess goes far. A few collinear magnetic orders are tried wherever a moment survives, and the relaxation keeps the starting symmetry unless such an order lowers it. All this is at 0 K, for perfectly ordered crystals, without zero-point energy, spin–orbit coupling, a Hubbard U or long-range dispersion forces. VASP gives the energies, forces and stresses, and our own optimiser moves the atoms and the cell, with the stress corrected for the finite cutoff. In our tests, runs on one structure settled in states up to 0.17 eV per atom apart, and volumes were up to 8% too small."}, "structure": {"cell": {"a": 9.602, "b": 9.885, "c": 6.999}, "sites": [["Cs", "4a", 0.0035, 0.1709, 0], ["Ge", "4a", 0.2247, 0.3883, 0.4874], ["B", "4a", 0.0437, 0.7177, 0.9529], ["B", "4a", 0.1516, 0.5642, 0.1919], ["B", "4a", 0.1725, 0.5085, 0.8615], ["O", "4a", 0.0762, 0.6747, 0.1483], ["O", "4a", 0.0944, 0.6159, 0.812], ["O", "4a", 0.1066, 0.85, 0.9133], ["O", "4a", 0.1065, 0.2612, 0.4297], ["O", "4a", 0.1844, 0.546, 0.3811], ["O", "4a", 0.1986, 0.4759, 0.0529], ["O", "4a", 0.234, 0.4204, 0.736]], "relaxed_in": "MS2", "starting_structure": "a measured one from the Crystallography Open Database", "before_relaxation": {"space_group": "Pna2_1", "cell": {"a": 9.542, "b": 9.823, "c": 7.009}, "sites": [["Cs", "4a", 0.0035, 0.173, 0], ["Ge", "4a", 0.2301, 0.3904, 0.4883], ["B", "4a", 0.0394, 0.7178, 0.9548], ["B", "4a", 0.1524, 0.5646, 0.1914], ["B", "4a", 0.1749, 0.5109, 0.8611], ["O", "4a", 0.0742, 0.6744, 0.1482], ["O", "4a", 0.0919, 0.6163, 0.8131], ["O", "4a", 0.1014, 0.8522, 0.9145], ["O", "4a", 0.1125, 0.2635, 0.432], ["O", "4a", 0.1875, 0.5469, 0.3796], ["O", "4a", 0.2008, 0.4781, 0.0514], ["O", "4a", 0.2386, 0.4247, 0.7342]]}}, "values": {"volume_Å3_per_atom": 13.84, "density_g_per_cm3": 3.5, "formation_energy_eV_per_atom": -2.297, "band_gap_eV": 5.19, "least_direct_gap_eV": 5.19, "magnetic_order": "none"}, "measured": ["Measured at an unlisted temperature: a = 9.542 Å, b = 9.823 Å and c = 7.009 Å (Kong et al., Inorganic Chemistry, 2008; COD 4306484). The relaxed volume is 1.1% larger. In the measured cell, the relaxed fractional coordinates put every atom within 0.07 Å of its measured place."], "notes_on_the_results": {"notes": ["Relaxed CsGeB₃O₇: space group Pna2_1, 48 atoms in the primitive cell, 13.84 Å³ per atom, 3.50 g/cm³", "Neighbours: Cs has 12 O at 3.00 to 3.90 Å and 1 Ge at 3.82 Å [2 more O at 4.21 to 4.24 Å]. Ge has 4 O (2 at 1.74 and 2 at 1.77 Å) [GeO₄ tetrahedron, angles 105 to 113°]. B1 has 4 O (3 at 1.47 and 1 at 1.49 Å). B2 and B3 have 3 O at 1.35 to 1.40 Å. O1 and O2 have 2 B at 1.35 to 1.49 Å (123 to 124° apart) and 1 Cs at 3.00 to 3.18 Å. O3 and O5 have 1 B at 1.37 to 1.47 Å, 1 Ge at 1.74 to 1.77 Å (B–O–Ge 121 to 125°) and 2 Cs at 3.09 to 3.43 Å. O4 has 1 B at 1.47 Å, 1 Ge at 1.74 Å (B–O–Ge 121°) and 1 Cs at 3.29 Å. O6 has 2 B at 1.38 and 1.40 Å (118° apart) and 2 Cs at 3.29 and 3.57 Å. O7 has 1 B at 1.37 Å, 1 Ge at 1.77 Å (B–O–Ge 136°) and 3 Cs (1 at 3.31, 1 at 3.79 and 1 at 3.90 Å). The shortest Cs–B distance is 3.39 Å.", "Formation energy: −2.297 eV per atom, from bcc Cs (space group Im-3m), Ge (space group Fd-3m), α-rhombohedral B (space group R-3m) and O₂ molecules.", "Magnetism: no moments survive from a start with parallel spins.", "Band gap (MS2): 5.19 eV, direct, at Γ."]}, "run_times": {"this_calculation": ["The learned potential PET-MAD, first guess at the structure, which DFT may not use (48 atoms): 22 s on 4 vCPUs (AMD EPYC).", "VASP, MS2 single point, 2 runs (48 atoms): 11 min (45 k-points) and 19 min (12 k-points, spin-polarised, light settings) on 16 vCPUs.", "The learned potential PET-OMat, finite-difference Hessian to precondition DFT's relaxation (48 atoms): 19 s on 4 vCPUs (AMD EPYC).", "VASP, MS2 relaxation (48 atoms, 12 k-points, 6 steps): 57 min on 16 vCPUs (AMD EPYC).", "VASP, MS2 single point with band energies (48 atoms, 16 k-points, bands at 51 k-points): 32 min on 16 vCPUs (Intel Xeon).", "Together these used 32 vCPU-hours."]}}